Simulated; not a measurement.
{"material": "amorphous SiO₂/largely crystalline HfO₂ with an oxide layer of 75% Na and 25% Mo", "family": "dipole layers between amorphous silica and largely crystalline hafnia", "design": {"dopant": "Na", "codopant": "Mo", "share": 25}, "added_cations_1e14_per_cm2": {"Mo": 1.81, "Na": 5.44}, "method": "Learned potentials made this structure. NEP89 quenched the two films, and PET-MAD relaxed them, and then, with every mass set to 25 u, melted the middle of the stack at 5000 K, held it at 3200 K for 4.5 ps, cooled it to 1400 K in 9 ps and then to 100 K, and relaxed it. r²SCAN at 500 eV (PAW, Γ point, dipole correction) then relaxed it for up to 12 steps, towards 0.12 eV/Å. Atoms tagged 0 stayed where the potentials put them, and those tagged 2 moved as one body. The undoped stacks' and crystalline oxides' values were calculated beforehand in the DFT code, with the same PAW files. A threshold shift is the vacuum step of a blank, which is the same stack with a layer of HfO₂, less this stack's.", "check_against_measurements": "This method missed its check: for six elements, differences between mean shifts were 0.32 V off, where 0.25 was allowed and predicting no change gives 0.44. That supports a large change's direction, and not its size. The other quantities are unchecked. No measured shift was compared for Mo. No measured shift was compared for Na.", "limits": "There is no silicon channel, gate metal or fixed charge, and the layer was put at the interface by hand. The potentials have no explicit long-range electrostatics. PET-MAD's energies favour large dipoles more than r²SCAN's do, so it probably exaggerates differences between layers. The slab's free faces can set its gap. The melt's height is fixed by an assumed volume for each oxide, which the added thickness mostly repeats.", "note": "This is one small glass. Its step scatters from glass to glass by 0.6 to 1.2 V, depending on the layer, so only the mean of many is a prediction. A state's shares are as the DFT code divides it among the atoms, and another division would give other shares.", "zero_of_the_shifts": "The blank only adds HfO₂ to HfO₂, which should shift nothing, yet its vacuum step lies 0.26 ± 0.05 V from that of the stack with no layer, for an unknown cause. So the zero of these shifts is unsure by about that much, and those from the blank were mostly more negative than the measured ones.", "threshold_shift_of_all_cells_V": {"mean": -1.388, "standard_error": 0.07, "cells": 127, "mean_from_the_stack_with_no_layer": -1.122}, "r2SCAN": {"vacuum_step_hafnia_less_silica_eV": -0.049, "slab_gap_eV": 2.689, "highest_filled_state_shares": {"O": 0.96, "Si": 0.0, "Hf": 0.04, "Na": 0.0, "Mo": 0.0}, "lowest_empty_state_shares": {"O": 0.42, "Si": 0.01, "Hf": 0.05, "Na": 0.01, "Mo": 0.52}, "threshold_shift_V": -1.773, "largest_force_left_eV_per_angstrom": 0.119, "dopants": {"Mo": {"effective_coordination_number": 3.83, "oxygen_bond_angstrom": 1.791, "share_of_its_oxygens_on_Si": 0.22, "share_of_its_oxygens_on_Hf": 0.78}, "Na": {"effective_coordination_number": 4.18, "oxygen_bond_angstrom": 2.384, "share_of_its_oxygens_on_Si": 0.5, "share_of_its_oxygens_on_Hf": 0.62}}, "Si_O_Si_bridges": 43, "oxygens_on_one_Si": 10, "O_O_bonds": 0}, "structure_from_the_learned_potentials": {"cell_angstrom": [10.5, 10.5, 29.0], "elements": "O O Si O O O O O O Si Si Si Si O O Si O Si O O O Si Si O O Si O O Si O O O O Si O Si Si O O Si O O O O O O O O Si O O O Si O O O O Si Si Si Si O Si Si O O O O O Si O O Hf O O Hf O Hf Hf O O O Hf Hf O O Hf O Hf O Hf O O O Hf O Hf O O O O O Hf O O O O O O O O O O O O O O O O Hf O O Hf Hf O O O Hf O O Hf Hf O O O Hf O O Hf Hf O Hf Hf Hf O Na O O Mo Na Na O O O O O Mo O Na Na Na", "tags": "11001001010010001110111011101010100111100110100101100101011000010011101021212121212121112222221211111221222211121111211111121122221122221221212211111111111111111", "positions_angstrom": [[5.368, 5.834, 13.95], [4.429, 8.598, 9.981], [0.344, 5.976, 6.289], [9.718, 9.804, 5.477], [3.31, 1.77, 12.177], [4.152, 6.838, 7.975], [7.251, 0.693, 5.361], [5.868, 3.231, 15.258], [0.529, 8.757, 7.596], [8.223, 9.349, 10.568], [0.458, 9.596, 8.968], [3.5, 6.407, 6.548], [3.587, 4.906, 11.564], [6.832, 5.11, 6.839], [0.654, 3.058, 8.02], [5.507, 4.121, 6.707], [7.091, 10.266, 9.841], [9.424, 9.14, 13.209], [7.773, 5.587, 9.184], [6.113, 8.684, 7.981], [3.016, 2.04, 8.666], [4.189, 3.001, 9.305], [8.323, 6.247, 10.582], [4.323, 5.068, 6.092], [0.341, 8.546, 12.536], [1.528, 9.254, 11.691], [2.864, 3.725, 14.783], [5.189, 3.599, 8.215], [1.414, 1.974, 8.947], [5.562, 2.706, 5.835], [9.878, 6.058, 10.712], [8.28, 10.356, 7.565], [8.549, 9.909, 12.053], [6.818, 10.139, 8.248], [4.544, 0.043, 5.445], [1.714, 1.811, 11.976], [1.601, 4.098, 13.822], [5.525, 8.221, 12.44], [9.575, 9.411, 9.72], [5.759, 1.071, 5.998], [3.595, 9.379, 7.596], [3.974, 6.42, 11.281], [5.101, 2.217, 10.404], [9.48, 6.137, 7.218], [1.0, 2.701, 13.113], [8.721, 3.647, 7.569], [3.735, 7.748, 5.586], [1.55, 9.081, 10.069], [0.486, 8.895, 5.962], [1.228, 2.4, 10.515], [8.694, 7.772, 13.618], [1.92, 6.02, 6.766], [4.563, 8.34, 8.4], [7.468, 5.717, 11.877], [1.916, 9.595, 5.517], [3.35, 4.211, 10.079], [0.292, 7.362, 5.392], [4.279, 7.995, 11.466], [4.805, 2.38, 11.994], [8.717, 0.44, 6.093], [3.476, 9.358, 5.967], [0.119, 4.393, 5.81], [10.071, 3.192, 6.804], [5.792, 1.694, 14.671], [9.642, 1.796, 6.092], [0.574, 0.648, 8.592], [2.983, 8.723, 12.197], [1.224, 0.298, 12.033], [1.355, 0.521, 17.769], [8.234, 5.179, 7.706], [7.764, 7.815, 10.581], [5.866, 0.78, 7.595], [6.589, 5.787, 22.112], [9.474, 2.989, 19.108], [4.841, 6.9, 21.821], [4.807, 5.616, 19.019], [6.588, 4.414, 23.584], [3.001, 0.881, 16.429], [1.342, 3.123, 23.212], [8.809, 0.478, 17.333], [3.091, 4.414, 23.583], [6.511, 0.608, 19.928], [8.341, 8.374, 23.208], [2.681, 7.656, 16.967], [1.343, 9.629, 21.625], [1.53, 6.208, 17.74], [8.387, 1.307, 19.094], [10.035, 0.564, 20.023], [3.089, 5.787, 22.109], [3.09, 9.664, 23.584], [10.09, 0.54, 22.108], [10.09, 4.417, 23.585], [3.091, 1.973, 23.639], [6.591, 7.223, 23.637], [1.189, 6.856, 19.535], [1.342, 4.378, 21.628], [8.364, 4.559, 19.504], [8.238, 5.27, 17.578], [4.066, 3.723, 18.887], [3.628, 9.535, 16.793], [5.592, 5.061, 16.986], [8.339, 4.378, 21.629], [8.341, 3.123, 23.212], [6.581, 5.638, 19.938], [10.091, 1.975, 23.636], [3.09, 7.223, 23.634], [4.841, 1.652, 21.821], [10.091, 7.226, 23.636], [5.882, 1.758, 13.015], [3.389, 6.62, 15.515], [2.207, 4.87, 12.429], [8.339, 9.628, 21.624], [1.059, 8.475, 16.149], [2.637, 8.583, 19.048], [6.363, 9.475, 17.691], [6.463, 8.529, 15.093], [8.34, 6.903, 21.82], [3.234, 0.441, 19.985], [4.54, 1.079, 17.948], [4.474, 9.545, 18.77], [3.047, 5.983, 20.028], [4.355, 1.035, 14.97], [0.033, 10.128, 16.274], [6.59, 0.538, 22.111], [7.763, 5.523, 14.9], [0.422, 4.892, 14.47], [10.09, 9.666, 23.578], [1.342, 8.373, 23.208], [4.84, 9.625, 21.627], [1.342, 1.655, 21.821], [6.855, 6.924, 13.304], [1.246, 10.07, 19.526], [4.841, 4.376, 21.626], [6.591, 1.973, 23.637], [6.591, 9.664, 23.583], [4.841, 8.371, 23.21], [6.913, 2.978, 19.064], [8.34, 1.654, 21.82], [3.09, 0.538, 22.112], [4.386, 4.946, 15.297], [1.34, 6.903, 21.819], [5.082, 2.171, 19.514], [10.09, 5.789, 22.112], [4.841, 3.122, 23.21], [6.958, 0.731, 15.276], [10.204, 6.412, 16.092], [8.374, 3.074, 16.008], [1.414, 0.735, 15.293], [7.325, 9.572, 16.224], [9.622, 2.081, 14.305], [4.294, 9.078, 14.329], [4.596, 7.453, 18.189], [8.787, 8.622, 16.44], [10.078, 5.68, 19.968], [9.595, 10.185, 14.421], [4.694, 3.976, 12.282], [7.372, 4.45, 16.208], [0.148, 8.483, 19.154], [10.335, 6.267, 12.845], [0.96, 4.873, 9.902], [1.263, 3.368, 19.604]]}, "structure_after_r2SCAN": {"cell_angstrom": [10.5, 10.5, 29.0], "elements": "O O Si O O O O O O Si Si Si Si O O Si O Si O O O Si Si O O Si O O Si O O O O Si O Si Si O O Si O O O O O O O O Si O O O Si O O O O Si Si Si Si O Si Si O O O O O Si O O Hf O O Hf O Hf Hf O O O Hf Hf O O Hf O Hf O Hf O O O Hf O Hf O O O O O Hf O O O O O O O O O O O O O O O O Hf O O Hf Hf O O O Hf O O Hf Hf O O O Hf O O Hf Hf O Hf Hf Hf O Na O O Mo Na Na O O O O O Mo O Na Na Na", "tags": "11001001010010001110111011101010100111100110100101100101011000010011101021212121212121112222221211111221222211121111211111121122221122221221212211111111111111111", "positions_angstrom": [[5.255, 5.778, 13.953], [4.42, 8.584, 9.982], [0.344, 5.976, 6.289], [9.718, 9.804, 5.477], [3.253, 1.718, 12.132], [4.152, 6.838, 7.975], [7.251, 0.693, 5.361], [5.752, 3.1, 15.269], [0.529, 8.757, 7.596], [8.208, 9.336, 10.55], [0.458, 9.596, 8.968], [3.5, 6.407, 6.548], [3.566, 4.872, 11.539], [6.832, 5.11, 6.839], [0.654, 3.058, 8.02], [5.507, 4.121, 6.707], [7.088, 10.282, 9.834], [9.37, 9.081, 13.206], [7.748, 5.561, 9.176], [6.113, 8.684, 7.981], [3.02, 2.016, 8.642], [4.193, 2.973, 9.299], [8.263, 6.253, 10.576], [4.323, 5.068, 6.092], [0.306, 8.511, 12.533], [1.493, 9.222, 11.693], [2.802, 3.72, 14.688], [5.189, 3.599, 8.215], [1.419, 1.971, 8.934], [5.562, 2.706, 5.835], [9.819, 6.067, 10.711], [8.28, 10.356, 7.565], [8.518, 9.858, 12.044], [6.818, 10.139, 8.248], [4.544, 0.043, 5.445], [1.665, 1.773, 11.954], [1.539, 4.088, 13.75], [5.497, 8.151, 12.446], [9.571, 9.42, 9.714], [5.759, 1.071, 5.998], [3.595, 9.379, 7.596], [3.941, 6.389, 11.263], [5.085, 2.173, 10.402], [9.48, 6.137, 7.218], [0.948, 2.676, 13.07], [8.721, 3.647, 7.569], [3.735, 7.748, 5.586], [1.54, 9.065, 10.064], [0.486, 8.895, 5.962], [1.206, 2.381, 10.494], [8.646, 7.702, 13.586], [1.92, 6.02, 6.766], [4.563, 8.34, 8.4], [7.387, 5.736, 11.854], [1.916, 9.595, 5.517], [3.348, 4.182, 10.049], [0.292, 7.362, 5.392], [4.257, 7.962, 11.464], [4.75, 2.319, 11.994], [8.717, 0.44, 6.093], [3.476, 9.358, 5.967], [0.119, 4.393, 5.81], [10.071, 3.192, 6.804], [5.618, 1.547, 14.715], [9.642, 1.796, 6.092], [0.574, 0.648, 8.592], [2.946, 8.676, 12.191], [1.167, 0.264, 12.022], [1.145, 0.187, 17.893], [8.234, 5.179, 7.706], [7.728, 7.815, 10.485], [5.866, 0.78, 7.595], [6.298, 5.306, 22.171], [9.172, 2.544, 19.165], [4.549, 6.42, 21.88], [4.582, 5.329, 19.039], [6.296, 3.934, 23.643], [2.86, 0.612, 16.569], [1.05, 2.643, 23.271], [8.563, 0.251, 17.382], [2.8, 3.934, 23.642], [6.091, 0.087, 19.961], [8.049, 7.893, 23.266], [2.439, 7.469, 17.073], [1.052, 9.148, 21.684], [1.317, 5.931, 17.722], [8.089, 0.876, 19.207], [9.743, 0.106, 20.077], [2.798, 5.306, 22.168], [2.798, 9.184, 23.643], [9.799, 0.06, 22.167], [9.799, 3.936, 23.643], [2.799, 1.493, 23.697], [6.299, 6.743, 23.696], [0.932, 6.4, 19.564], [1.05, 3.898, 21.687], [8.09, 4.133, 19.57], [8.028, 4.898, 17.668], [3.897, 3.41, 18.885], [3.471, 9.277, 16.864], [5.43, 4.87, 17.022], [8.047, 3.898, 21.688], [8.049, 2.642, 23.27], [6.308, 5.207, 20.004], [9.799, 1.495, 23.695], [2.798, 6.742, 23.693], [4.549, 1.171, 21.88], [9.799, 6.746, 23.694], [5.731, 1.632, 13.06], [3.306, 6.546, 15.61], [2.147, 4.84, 12.343], [8.047, 9.148, 21.683], [0.889, 8.331, 16.177], [2.428, 8.237, 19.107], [6.169, 9.244, 17.672], [6.336, 8.349, 15.06], [8.048, 6.422, 21.879], [2.96, 0.069, 20.072], [4.274, 0.821, 18.081], [4.347, 9.26, 18.932], [2.794, 5.578, 20.066], [4.174, 0.937, 15.088], [-0.148, 9.984, 16.338], [6.298, 0.057, 22.17], [7.666, 5.471, 14.988], [0.361, 4.88, 14.397], [9.798, 9.186, 23.636], [1.05, 7.893, 23.267], [4.548, 9.144, 21.686], [1.05, 1.174, 21.88], [6.788, 6.848, 13.372], [1.0, 9.644, 19.596], [4.55, 3.896, 21.685], [6.3, 1.493, 23.696], [6.299, 9.184, 23.642], [4.549, 7.89, 23.269], [6.655, 2.521, 19.305], [8.049, 1.174, 21.879], [2.798, 0.057, 22.171], [4.283, 4.887, 15.313], [1.048, 6.423, 21.878], [4.778, 1.876, 19.686], [9.798, 5.308, 22.171], [4.55, 2.642, 23.269], [6.772, 0.561, 15.307], [9.995, 6.286, 16.04], [8.294, 2.938, 15.876], [1.193, 0.741, 15.48], [7.149, 9.4, 16.236], [9.815, 1.96, 14.446], [4.117, 8.675, 14.468], [4.464, 7.224, 18.347], [8.633, 8.47, 16.408], [9.826, 5.214, 20.018], [9.534, 10.1, 14.429], [4.651, 3.921, 12.264], [7.241, 4.256, 16.176], [-0.076, 8.046, 19.201], [10.315, 6.277, 12.821], [0.864, 4.762, 10.072], [0.874, 2.8, 19.685]]}, "run_times": ["melt and quench of 2 cells with the learned potential PET-MAD, 64 runs (161 atoms): 1,928 to 7,036 s each on 4 vCPUs (AMD EPYC, Intel Xeon).", "r²SCAN relaxation, 127 runs (161 atoms): 103 to 718 s each on 16 vCPUs (AMD EPYC, Intel Xeon).", "HSE06 single point, 4 runs (161 atoms): 745 to 790 s each on 16 vCPUs (AMD EPYC, Intel Xeon)."]}